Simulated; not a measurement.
{"formula": "FeRh4Zn2Si", "space_group": "P4/mmm", "property": "magnetocrystalline anisotropy and orbital moments", "method": {"name": "r²SCAN with spin–orbit coupling, in the projected form, by second variation, summed by tetrahedra", "program": "dft", "known_error": "On 20 ferromagnetic metals in our tests, given their measured structures and orders, it had the measured easy direction for 16 and the anisotropy constant within a factor of two for 10, but another order can reverse its sign. r²SCAN has no unique form for spins that can tilt. On 60 random magnets with small cells, in the DFT code but with smearing, older PAW data and coarser k-meshes, the spin–orbit part in its multicollinear form, which we trust less, differed from the projected form's by a median of 21%, and had the other sign for 6. In the projected form, second variation came within 10% of self-consistent runs for 56 of the 58 of those that had both."}, "notes": ["The anisotropy is for 0 K, and includes the dipolar energy. We haven't tested the orbital moments against measurements.", "The remaining notes are on the crystal's structure and ground state.", "r²SCAN puts the magnetic metals Cr, Fe and Co too low in energy beside many of their compounds, so one that has been made can seem unstable, most of all where that element is among its competing phases.", "r²SCAN can give a metal moments that are too large, or that the real one lacks, and can choose the wrong order."], "caution": "Some of these results are doubtful; see the notes after them.", "structure": {"cell": {"a": 4.179, "c": 5.96}, "sites": [["Fe", "1a", 0, 0, 0], ["Rh", "4i", 0, 0.5, 0.2592], ["Zn", "1b", 0, 0, 0.5], ["Zn", "1c", 0.5, 0.5, 0], ["Si", "1d", 0.5, 0.5, 0.5]], "relaxed_in": "r²SCAN", "starting_structure": "a calculated one from the Open Quantum Materials Database"}, "values": {"anisotropy_constant_MJ_per_m3": -0.089, "anisotropy_energy_meV_per_magnetic_atom": -0.058, "easy_plane_at_right_angles_to": "c", "direction_is_clear_of_the_k_point_error": true, "field_that_turns_it_out_of_the_plane_T": 0.44, "spin_magnetisation_T": 0.51, "orbital_moments_μB": {"spins along c": {"Fe": 0.06, "Rh": 0.012}, "spins along a": {"Fe": 0.056, "Rh": 0.013}}}, "ground_state": {"method": "r²SCAN", "program": "dft", "energy_above_hull_meV_per_atom": 2, "magnetic_order": "ferromagnetic"}, "notes_on_the_results": {"notes": ["Spin–orbit coupling is added to the collinear state by second variation. In r²SCAN the spin moments within atomic spheres are Fe 3.46, Rh 0.33, Si −0.03 μB. The magnetic atoms are taken to be those of Fe.", "The spins lie in the plane at right angles to c. Along c they cost 0.058 meV per magnetic atom more, so K = −0.089 MJ/m³, to within about 0.011 from the k-points and how they are summed.", "In meV per magnetic atom, the energy along a less that along c is made of −0.046 from spin–orbit coupling in second variation with smearing, +0.003 from removing the smearing and −0.014 from the dipolar fields between the atoms (without a sample's shape). Half the change in each element's spin–orbit energy is Fe +0.119, Rh −0.144, Zn −0.010, Si −0.001. That splits what two elements cause together equally between them, and would add up to the first part if second order were exact.", "Orbital moments are means over a site's atoms, projected on orthogonalised (Löwdin) atomic orbitals, in second variation, and positive where parallel to the atom's spin.", "As a magnet it has no easy axis, and so no magnetic hardness.", "The elements' parts nearly cancel, so second variation may be far off a self-consistent result.", "The dipolar part is summed over the spin density of the run without spin–orbit coupling. It leaves out each atom's field on itself, taking an atom to be all the points that lie nearest to it.", "In its projected form, r²SCAN sees the spin density only along the direction that is being tested, so a tilt of the spins away from that direction has no exchange field.", "The finest k-mesh has 15,309 points. The directions' energies are summed on it by tetrahedra, which have no smearing but converge more slowly with the k-mesh. The density, the spin and orbital moments and the elements' shares have a Gaussian smearing of 0.1 eV. The PAW data and the cutoff, of 561 eV, are the defaults of the DFT code."]}, "run_times": {"this_property": ["r²SCAN single point (8 atoms, 567 k-points, spin-polarised): 20 s on 4 vCPUs (Intel Xeon).", "NumPy and SciPy, dipolar sum over the spin density: 4 s on 4 vCPUs (Intel Xeon).", "r²SCAN single point with force-theorem magnetic anisotropy, continued from the converged state, 2 runs (8 atoms, 567 k-points, spin-polarised): 3.6 min (4,536-point k-mesh for the non-self-consistent bands) and 6.8 min (15,309-point k-mesh for the non-self-consistent bands) on 4 vCPUs (Intel Xeon).", "Together these used 43 vCPU-minutes."]}}